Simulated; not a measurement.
{"fragment": "Ru(CH3C(O)CHC(CH2)O)", "formula": "RuC5H6O2", "face": "Ru(0001)", "about": "Part of a network of reactions for the thermal atomic layer deposition of Ru on itself. The slab was cut from the crystal at rev-vdW-DF2's lattice (a = 2.711, c = 4.276 Å), and is 6.4 Å thick, with its lowest 50% of atoms held. In rev-vdW-DF2's tests of this slab with Cl, CO and an adatom, a finer k-mesh than the energies' moved an energy of adsorption by up to 0.01 eV (0.5%), a wider cell (where the site was the same) by 0.01 eV (0.6%), and more held layers by 0.07 eV (3.3%), where the percentages are of those energies' mean size.", "method": "Plane-wave PAW DFT. rev-vdW-DF2 made the structures and vibrations, from starts that learned potentials proposed, and r²SCAN+rVV10, optB88-vdW and RPBE are single points on those structures. optB88-vdW is close kin to rev-vdW-DF2, so their agreement shows little, and RPBE has no dispersion, so it binds large fragments too weakly. A star marks what is adsorbed. Each fragment is alone in its cell on a clean face, where a film that grows is crowded and rough. Energies are electronic, with no zero-point energy unless they say so. The slab is Ru64, with its lowest 32 atoms held, in a cell of 1.02 nm² by 25 Å, with a dipole correction. Its k-mesh is 2×2 shifted for structures and 3×3 shifted for energies, which are extrapolated from a Gaussian smearing of 0.2 eV. Each energy had a search for lower electronic states. rev-vdW-DF2's also tested for a magnet, and the other methods have spin only where it found one. Free molecules and solids were relaxed in rev-vdW-DF2 too, in cells and meshes of their own, and each method has one cutoff for them and the slab. Atoms count as bonded within 1.22 times the sum of their covalent radii plus 0.1 Å, and hollows of different stacking aren't told apart. Wavenumbers are with the slab held still, so by the reduced mass the stretch of a bond to one of its atoms is too low, by up to about half where that atom is much the lighter.", "search": "The learned potential PET-MAD relaxed 64 starts, which were made by docking it at random sites. It then tried 32 changes to the lowest. Another learned potential relaxed 96 more starts. DFT relaxed 5 of the proposed structures.", "known_errors": ["Against 9 binding energies of H, O and small molecules on Ru, Rh and Ir, derived from measurements, the mean absolute error was 0.33 eV (29% of the mean size) in rev-vdW-DF2, 0.49 (43%) in r²SCAN+rVV10, 0.33 (29%) in optB88-vdW and 0.29 (25%) in RPBE. In rev-vdW-DF2, all of them were too strong. RPBE's error is mostly that of NH₃ and two alkanes, which it binds too weakly or not at all. In rev-vdW-DF2, 7 differences between them of over 0.2 eV (0.61 on average) were 25% off, and 100% had the right sign. So rev-vdW-DF2 missed our pass mark (0.2 eV and 25%, with differences under 50% off and 85% right in sign). Trends between faces are barely tested. No measured case had a halogen, a precursor or a large ligand, or was on Mo or a compound.", "In all 26 whole reactions that were checked against tabulated enthalpies (of metal halides, carbonyls and RuO₄), all four methods put the way from the gaseous precursor to the film too far uphill, by a mean 1.6 to 1.9 eV a molecule (47% to 57% of the mean size). Their spread doesn't show this error, and how it's shared among the steps is unknown.", "A random 75 early fragments were searched again, about three times as hard and from another seed. In rev-vdW-DF2 that found a state over 0.1 eV lower (3% of a mean formation energy) in 6 of them, by at most 0.8 eV. The larger ones among them had had about 50 to 65 starts on PET-MAD, where later ones have 112."], "first_starts_that_became_something_else_on_PET-MAD": {"Ru(CH3C(O)CC(CH2)O)* + H*": 1, "Ru(CH2C(O)CHC(CH2)O)* + H*": 1}, "formation_energy_eV": {"reaction": "Ru(solid) + 5 CH4(g) + 2 H2O(g) → Ru(CH3C(O)CHC(CH2)O)* + 9 H2(g)", "rev-vdW-DF2": 5.01, "r²SCAN+rVV10": 5.39, "optB88-vdW": 4.81, "RPBE": 7.38, "range": "2.57 eV, 46% of their mean size (0.58 eV without RPBE)", "signs": "agree"}, "in_rev-vdW-DF2": {"bonded": "Ru to 3 Ru; C to 1 Ru (×2); O to 1 Ru", "bonds_to_the_slab_Å": {"Ru1–Ru(s)": [2.33, 2.4, 2.46], "C2–Ru(s)": [2.18], "O6–Ru(s)": [2.06], "C7–Ru(s)": [2.3]}, "own_bonds_Å": {"C2–C5": 1.45, "C5–O6": 1.31, "C5–C7": 1.47, "C7–C9": 1.44, "C9–C10": 1.5, "Ru1–O14": 2.06, "C9–O14": 1.28}, "bader_charge_e": -0.6, "bader_charges_e": {"Ru1": 0.26, "C2": -0.16, "C5": 0.64, "O6": -1.06, "C7": -0.15, "C9": 0.78, "C10": 0.0, "O14": -1.12}, "work_function_eV": {"clean": 5.3, "with_it": 4.54}, "d_band_centre_of_the_bonded_atoms_when_clean_eV": -1.46, "largest_move_of_a_slab_atom_Å": 0.15, "wavenumbers_cm-1": "76 79 84 102 112 118 136 204 205 262 289 344 377 384 407 491 535 616 636 692 784 878 905 922 982 993 999 1151 1207 1299 1335 1375 1400 1407 1419 1432 2931 2987 2988 3028 3041 3066", "poses_and_their_eV_above_it_on_the_structures_mesh": [["Ru to 3 Ru; C to 1 Ru (×2); O to 1 Ru", 0.0], ["Ru to 3 Ru; C to 1 Ru (×2); O to 1 Ru", 0.05], ["Ru to 3 Ru; C to 1 Ru (×2); O to 1 Ru", 0.1], ["Ru to 3 Ru; C to 2 Ru; H to 1 Ru; O to 1 Ru", 0.29]], "structure_Å": "Ru1 0.00 0.00 1.74; C2 -4.00 3.63 2.20; H3 -3.90 4.62 2.66; H4 -4.88 3.08 2.55; C5 -2.79 2.83 2.16; O6 -2.88 1.52 2.06; C7 -1.48 3.46 2.36; H8 -1.52 4.52 2.63; C9 -0.35 2.78 2.95; C10 0.77 3.62 3.50; H11 1.73 3.25 3.09; H12 0.66 4.68 3.27; H13 0.81 3.48 4.59; O14 -0.25 1.52 3.11; Ru(s) -1.40 -1.01 0.08; Ru(s) 1.52 -1.00 0.08; Ru(s) 0.08 1.52 -0.03; Ru(s) -4.03 3.79 0.03; Ru(s) -2.70 1.39 0.01; Ru(s) -1.26 3.74 0.09"}, "run_times": ["a search for a fragment's poses with the learned potential PET-MAD (78 atoms): 273 s on 16 vCPUs (AMD EPYC).", "relaxations with a learned potential, and not DFT (78 atoms): 18 s on one shared H100.", "rev-vdW-DF2 relaxation of a slab, 6 runs (64 to 78 atoms): 29 to 276 s each on 16 vCPUs (AMD EPYC).", "rev-vdW-DF2 single point on a slab, with a search for lower electronic states, 3 runs (64 to 78 atoms): 18 to 354 s each on 16 vCPUs (AMD EPYC).", "r²SCAN+rVV10 single point on a slab, with a search for lower electronic states, 2 runs (64 to 78 atoms): 115 to 230 s each on 16 vCPUs (AMD EPYC).", "optB88-vdW single point on a slab, with a search for lower electronic states, 2 runs (64 to 78 atoms): 35 to 62 s each on 16 vCPUs (AMD EPYC).", "RPBE single point on a slab, with a search for lower electronic states, 2 runs (64 to 78 atoms): 31 to 62 s each on 16 vCPUs (AMD EPYC).", "rev-vdW-DF2 force constants of an adsorbate by finite differences in the DFT code, 3 runs (78 atoms): 451 to 614 s each on 16 vCPUs (AMD EPYC)."]}